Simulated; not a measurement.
{"material": "Cmcm TaB(001) on P6₃/mmc Zr₂InN(0001)", "family": "joints between two conductors", "design": {"substrate": "Zr2InN", "film": "TaB", "fit": 1}, "method": "One abrupt interface between two stoichiometric slabs in vacuum, at 0 K, with the film strained to the substrate. Indices are on the axes of each space group's standard setting. Each crystal was relaxed beforehand in r²SCAN+rVV10 in VASP. The learned potential PET-MAD ranked its faces and endings, and with D3 chose the arrangement, and but for magnetic metals and some other magnets set the film's thinning and inner displacements and each slab's far face, which DFT holds as they are. r²SCAN+rVV10 in our DFT code (PAW, 480 eV, dipole correction) relaxed up to 6 Å on each side of the interface, and the same atoms of each slab alone, for up to three pairs of endings. The values are those of the pair with the highest work of separation less the cost of its two cuts, which is the potential's less what the bare slabs gain in DFT.", "check_against_measurements": {"summary": "The works were compared with published values for 30 pairs. The 6 pairs of solid elements, whose values rest on estimated surface energies, were 0.27 J/m² off (root mean square), but the 24 of a metal on a carbide, nitride or boride, mostly measured as liquid drops and then raised by 28% (the median by which the solid metals' calculated surface energies exceed their liquids' measured surface tensions), were 1.3 J/m² too high on average, and their differences hardly beat predicting none (1.15 against 1.26 J/m²). The work functions of 41 faces, nearly all of elements, were 0.31 eV off, and 0.11 eV too low on average. Works between other compounds, and the distance, are unchecked. About a fifth of the library was added after this comparison: most of its magnets, ordered alloys and semimetals, every crystal of over 24 atoms, and those with Pr, Nd or a noble gas.", "properties": {"work of separation": {"bar": "missed, with an error in a change of 1.18 J/m², against a bar of 0.45 and 1.44 for predicting no change", "least_change_taken_as_resolved": "1.45 J/m²"}, "contact potential": {"bar": "missed, with an error in a change of 0.41 eV, against a bar of 0.30 and 0.82 for predicting no change", "least_change_taken_as_resolved": "0.45 eV"}}}, "warnings": ["Nothing tests how far the two crystals would react in time, or whether this interface could be grown. Other faces, endings or oxygen contents can give very different values."], "substrate": {"formula": "Zr2InN", "space_group": "P6_3/mmc", "lattice_lengths_A": [3.285, 3.285, 14.876], "face": "(0001)", "cells_in_the_ending": 1, "outer_planes_before_relaxing": "Zr, N at 1.3 Å, Zr at 2.5 Å", "on_the_relaxed_bare_face": "each element's outermost atom lies at a depth of 0.0 Å for Zr, 1.2 Å for N and 4.9 Å for In", "bare_work_function_eV": 4.58}, "film": {"formula": "TaB", "space_group": "Cmcm", "lattice_lengths_A": [3.273, 8.664, 3.15], "face": "(001)", "cells_in_the_ending": 1, "outer_planes_before_relaxing": "TaB, TaB at 1.6 Å", "on_the_relaxed_bare_face": "each element's outermost atom lies at a depth of 0.0 Å for Ta and 0.0 Å for B", "note": "The lattice lengths are the unstrained crystal's, and the bare levels the strained film's.", "bare_work_function_eV": 3.66}, "fit": "4 cells of TaB(001) on 6 of Zr₂InN(0001), with [100] along [11-20], in 56.1 Å² and 112 atoms; the film is strained by +0.4% and −1.5% in the plane and +0.3% along its normal", "values": {"work_of_separation_J_per_m2": 4.19, "shortest_distance_across_A": 2.45, "contact_potential_eV": -0.92}, "standard_errors": {}, "definitions": {"work_of_separation_J_per_m2": "The energy to part the interface into two relaxed slabs, with the film still strained.", "shortest_distance_across_A": "The shortest distance between an atom of the substrate and one of the film.", "contact_potential_eV": "The film's work function less the substrate's, on the bare faces that join."}, "search": ["the learned potential PET-MAD, with D3's dispersion, relaxed 32 placings of 2 pairs of endings, and has a work of separation of 4.44 J/m² for this one", "Zr₂InN ends, before relaxing and in one cell of its face, in Zr, N at 1.3 Å, Zr at 2.5 Å", "TaB ends, before relaxing and in one cell of its face, in TaB, TaB at 1.6 Å"], "other_endings": [], "bonding": "shortest distance across 2.45 Å (B–Zr, the film's atom first); contacts within 1.17 times their covalent radii and 0.7 Å of both atoms' shortest: B–Zr 14.3 per nm² at 2.45–2.99 Å, Ta–Zr 14.3 per nm² at 2.76–3.20 Å", "structure": {"cell_A": [[3.285, 0.0, 0.0], [0.0, 17.071, 0.0], [0.0, 0.0, 40.32]], "symbols": "In Zr N Zr In Zr N Zr In Zr N Zr In Zr N Zr In Zr N Zr In Zr N Zr In Zr N Zr In Zr N Zr In Zr N Zr In Zr N Zr In Zr N Zr In Zr N Zr Ta B Ta B Ta B Ta B Ta B Ta B Ta B Ta B Ta B Ta B Ta B Ta B Ta B Ta B Ta B Ta B Ta B Ta B Ta B Ta B Ta B Ta B Ta B Ta B Ta B Ta B Ta B Ta B Ta B Ta B Ta B Ta B", "substrate_atoms": 48, "positions_from_the_learned_potential_A": [[3.28, 1.89, 7.33], [1.64, 0.95, 9.82], [3.28, 17.07, 11.04], [3.29, 1.9, 12.31], [1.64, 0.95, 14.78], [0.14, 1.86, 17.23], [0.03, 17.06, 18.44], [2.05, 1.12, 19.97], [1.64, 4.73, 7.33], [3.28, 3.79, 9.82], [1.64, 2.84, 11.04], [1.64, 4.74, 12.31], [-0.0, 3.79, 14.78], [1.79, 4.78, 17.2], [1.85, 2.83, 18.37], [0.31, 3.79, 19.59], [3.28, 7.58, 7.33], [1.64, 6.64, 9.82], [3.28, 5.69, 11.04], [-0.0, 7.59, 12.31], [1.64, 6.64, 14.78], [0.04, 7.61, 17.28], [0.11, 5.73, 18.47], [1.74, 6.61, 19.8], [1.64, 10.42, 7.33], [3.28, 9.48, 9.82], [1.64, 8.54, 11.04], [1.64, 10.43, 12.31], [-0.0, 9.48, 14.78], [1.51, 10.4, 17.23], [1.61, 8.53, 18.45], [2.93, 9.64, 19.94], [3.28, 13.27, 7.33], [1.64, 12.33, 9.82], [3.28, 11.38, 11.04], [-0.0, 13.28, 12.31], [1.64, 12.33, 14.78], [3.15, 13.31, 17.2], [3.09, 11.37, 18.36], [1.36, 12.32, 19.59], [1.64, 16.11, 7.33], [3.28, 15.17, 9.82], [1.64, 14.23, 11.04], [1.64, 16.12, 12.31], [3.29, 15.17, 14.78], [1.61, 16.14, 17.28], [1.55, 14.27, 18.47], [3.21, 15.15, 19.79], [2.47, 1.43, 32.99], [2.48, 15.85, 32.94], [0.83, 16.67, 31.49], [0.83, 2.07, 31.42], [2.47, 1.38, 29.87], [2.47, 15.94, 29.86], [0.83, 16.66, 28.29], [0.83, 2.1, 28.29], [2.45, 1.39, 26.71], [2.47, 15.94, 26.73], [0.82, 16.68, 25.16], [0.78, 2.1, 25.11], [2.37, 1.39, 23.48], [2.48, 15.95, 23.61], [0.82, 16.64, 22.07], [0.66, 2.14, 21.88], [2.47, 9.97, 32.99], [2.48, 7.32, 32.94], [0.83, 8.13, 31.49], [0.83, 10.61, 31.42], [2.47, 9.91, 29.87], [2.47, 7.41, 29.86], [0.83, 8.13, 28.29], [0.83, 10.64, 28.29], [2.49, 9.92, 26.71], [2.47, 7.41, 26.73], [0.84, 8.14, 25.16], [0.88, 10.63, 25.11], [2.57, 9.92, 23.48], [2.47, 7.42, 23.62], [0.84, 8.1, 22.08], [1.0, 10.68, 21.88], [0.83, 5.7, 32.99], [0.83, 3.05, 32.94], [2.48, 3.86, 31.49], [2.47, 6.34, 31.42], [0.83, 5.65, 29.87], [0.83, 3.14, 29.86], [2.47, 3.86, 28.29], [2.47, 6.37, 28.29], [0.82, 5.64, 26.72], [0.81, 3.14, 26.71], [2.43, 3.85, 25.13], [2.47, 6.37, 25.17], [0.81, 5.64, 23.57], [0.73, 3.15, 23.52], [2.32, 3.92, 22.02], [2.47, 6.4, 22.15], [0.83, 14.24, 32.99], [0.83, 11.59, 32.94], [2.48, 12.4, 31.49], [2.47, 14.88, 31.42], [0.83, 14.18, 29.87], [0.83, 11.67, 29.86], [2.47, 12.39, 28.29], [2.47, 14.91, 28.29], [0.84, 14.18, 26.72], [0.85, 11.68, 26.71], [2.52, 12.39, 25.13], [2.48, 14.91, 25.17], [0.86, 14.18, 23.57], [0.93, 11.68, 23.52], [2.63, 12.45, 22.02], [2.47, 14.93, 22.15]], "relaxed_positions_A": [[3.28, 1.89, 7.33], [1.64, 0.95, 9.82], [3.28, 17.07, 11.04], [3.29, 1.9, 12.31], [1.64, 0.95, 14.78], [0.16, 1.86, 17.24], [0.08, 17.06, 18.48], [1.99, 1.08, 19.92], [1.64, 4.73, 7.33], [3.28, 3.79, 9.82], [1.64, 2.84, 11.04], [1.64, 4.74, 12.31], [0.0, 3.79, 14.78], [1.75, 4.76, 17.21], [1.86, 2.8, 18.39], [0.28, 3.78, 19.6], [3.28, 7.58, 7.33], [1.64, 6.64, 9.82], [3.28, 5.69, 11.04], [0.0, 7.59, 12.31], [1.64, 6.64, 14.78], [-0.01, 7.58, 17.31], [0.07, 5.71, 18.5], [1.68, 6.57, 19.85], [1.64, 10.42, 7.33], [3.28, 9.48, 9.82], [1.64, 8.54, 11.04], [1.64, 10.43, 12.31], [0.0, 9.48, 14.78], [1.49, 10.39, 17.24], [1.56, 8.53, 18.48], [2.95, 9.61, 19.92], [3.28, 13.27, 7.33], [1.64, 12.33, 9.82], [3.28, 11.38, 11.04], [0.0, 13.28, 12.31], [1.64, 12.33, 14.78], [3.19, 13.29, 17.21], [3.08, 11.33, 18.39], [1.37, 12.31, 19.6], [1.64, 16.11, 7.33], [3.28, 15.17, 9.82], [1.64, 14.23, 11.04], [1.64, 16.12, 12.31], [3.29, 15.17, 14.78], [1.66, 16.12, 17.31], [1.58, 14.25, 18.5], [3.25, 15.11, 19.85], [2.47, 1.49, 33.05], [2.47, 15.91, 32.99], [0.83, 16.73, 31.55], [0.83, 2.13, 31.48], [2.47, 1.44, 29.93], [2.47, 16.0, 29.92], [0.83, 16.72, 28.35], [0.83, 2.16, 28.35], [2.45, 1.44, 26.75], [2.47, 15.99, 26.78], [0.81, 16.72, 25.21], [0.78, 2.14, 25.15], [2.37, 1.43, 23.53], [2.47, 16.0, 23.66], [0.8, 16.69, 22.13], [0.66, 2.18, 21.9], [2.47, 10.03, 33.05], [2.47, 7.38, 32.99], [0.83, 8.19, 31.55], [0.83, 10.67, 31.48], [2.47, 9.97, 29.93], [2.47, 7.47, 29.92], [0.83, 8.19, 28.35], [0.83, 10.7, 28.35], [2.49, 9.97, 26.75], [2.47, 7.46, 26.78], [0.84, 8.19, 25.21], [0.88, 10.68, 25.15], [2.57, 9.97, 23.53], [2.48, 7.46, 23.66], [0.86, 8.15, 22.13], [1.0, 10.72, 21.9], [0.83, 5.76, 33.05], [0.83, 3.11, 32.99], [2.47, 3.92, 31.55], [2.47, 6.4, 31.48], [0.83, 5.71, 29.93], [0.83, 3.2, 29.92], [2.47, 3.92, 28.35], [2.47, 6.43, 28.35], [0.82, 5.69, 26.77], [0.81, 3.19, 26.77], [2.43, 3.9, 25.19], [2.47, 6.42, 25.22], [0.82, 5.68, 23.61], [0.73, 3.2, 23.57], [2.32, 3.95, 22.06], [2.49, 6.44, 22.16], [0.83, 14.3, 33.05], [0.83, 11.65, 32.99], [2.47, 12.46, 31.55], [2.47, 14.94, 31.48], [0.83, 14.24, 29.93], [0.83, 11.73, 29.92], [2.47, 12.45, 28.35], [2.47, 14.97, 28.35], [0.84, 14.23, 26.77], [0.85, 11.73, 26.77], [2.51, 12.44, 25.19], [2.47, 14.95, 25.22], [0.84, 14.22, 23.61], [0.92, 11.74, 23.57], [2.62, 12.49, 22.06], [2.45, 14.97, 22.16]], "largest_force_eV_per_A": 0.073}, "run_times": ["structure search with the learned potential PET-MAD and D3 (112 atoms): 180 s on 16 vCPUs (AMD EPYC).", "r²SCAN+rVV10 relaxation of a slab in our DFT code, 3 runs (48 to 112 atoms): 76 to 364 s each on 16 vCPUs (AMD EPYC).", "r²SCAN+rVV10 single point of a slab in our DFT code, 3 runs (48 to 112 atoms): 36 to 200 s each on 16 vCPUs (AMD EPYC, Intel Xeon)."]}